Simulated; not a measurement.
{"series": "the step X–H + H₂O → X–OH + H₂ (X is the site's own atom), at the dangling bonds in a stack of Al₂O₃ on As-terminated In₀.₅Ga₀.₅As(001)", "what_changes": "the site", "about": "These values are gathered from the members' own records, and the series may have further members that aren't given here. A pair of members is compared in the methods that have both. The methods disagree on it if two put it in opposite orders, each by more than any stated margin, and it's otherwise too close to tell if one is within that margin. Signs are counted likewise. A percentage is null where the mean size is within the margin. Agreement between methods doesn't show that they're right.", "quantities": [{"quantity": "the barrier from the start, in eV", "methods_and_checks": ["Plane-wave PAW DFT, with waves that fade out about a cutoff of 510 eV and end at 561, the one k-point (¼, ¼, ¼) and 0.01 eV of Gaussian smearing. A learned potential proposed each route, and r²SCAN and HSE06 each relaxed its ends and its elastic band, unless a member's note says otherwise. The other hybrids are single points on HSE06's path, and the other functionals on r²SCAN's. Each member has its own lowest route, so the partner atoms can differ, as well as what the series changes. A route has a start and an end. Each is this route's own local minimum, with the reactants or the products side by side, and their lowest form can lie well under it. Against 10 measured activation energies of H₂'s reaction with dangling bonds and of the H's loss, with zero-point terms, HSE06 was 0.35 eV off on average (16% of their size). That missed our marks, but beat predicting no change between like cases. The others' mean misses were: HISS 0.36 eV (17%), r²SCAN 0.39 eV (18%). At the Si and Ge of a channel, its barriers counted from H₂ in the gas were on average 0.33 eV too low (21%), and its energies to free an H atom 0.48 eV too high (18%). Some of the measured barriers count from H₂ dissolved in the oxide, which could move that first error by 0.1 eV (6%) either way. Those are all in Si, SiGe, SiC or SiO₂, and no other material's, passivant's or step's energy was checked. On Al₂O₃ on As-terminated In₀.₅Ga₀.₅As(001): Its faces' As was allowed to bond to the film's metal but not to O, which sets a large dipole. Seven As atoms there are threefold. In HSE06 the film's bands, and probably its defects' levels with them, lie 1.7 eV lower against the channel than on a cation-terminated (001) face, and the barrier for electrons is 1.1 eV in place of 2.8. Measured barriers are nearer the latter."], "members": [{"member": "a dangling bond on As, backed by one Al, one Ga and one In, at H106, 1.1 Å into the In₀.₅Ga₀.₅As from interface 1, the upper As-terminated (001) face of In₀.₅Ga₀.₅As under Al₂O₃", "note": "In HSE06 and r²SCAN the program warned that an end may lie above its minimum, which would make the barrier from it too low. In HSE06 and r²SCAN an atom over 5 Å away moves by over 0.4 Å between the ends, so the energies may include a change in the stack itself. In HSE06 the path passes a well of at least 0.36 eV, so it is more than one step, and only one of its tops was climbed. In HSE06 the path dips at least 0.36 eV under its end on that side of the top, so the barrier from that dip is higher. In r²SCAN the path passes a well of at least 1.49 eV, so it is more than one step, and only one of its tops was climbed. In r²SCAN the path dips at least 1.49 eV under its end on that side of the top, so the barrier from that dip is higher.", "HSE06": 1.74, "HISS": 1.85, "r²SCAN": 1.78, "r²SCAN+rVV10": 1.78, "RPBE": 1.47}, {"member": "a dangling bond on As, backed by one Al, one Ga and one In, at H107, 1.0 Å into the In₀.₅Ga₀.₅As from interface 2, the lower As-terminated (001) face of In₀.₅Ga₀.₅As under Al₂O₃", "note": "In HSE06 and r²SCAN the program warned that an end may lie above its minimum, which would make the barrier from it too low. In HSE06 the path from the end has to climb at least 0.83 eV out of a well past the top, which is more than its barrier. So no rate is given that way. In HSE06 the path passes a well of at least 0.83 eV, so it is more than one step, and only one of its tops was climbed. In HSE06 the path dips at least 0.83 eV under its start on that side of the top, so the barrier from that dip is higher. In r²SCAN the end lies under 0.03 eV below the top, and so is hardly a minimum. In r²SCAN the path from the end has to climb at least 0.90 eV out of a well past the top, which is more than its barrier. So no rate is given that way. In r²SCAN the path passes a well of at least 0.90 eV, so it is more than one step, and only one of its tops was climbed. In r²SCAN the path dips at least 0.90 eV under its start on that side of the top, so the barrier from that dip is higher.", "HSE06": 1.19, "HISS": 1.28, "r²SCAN": 1.12, "r²SCAN+rVV10": 1.12, "RPBE": 0.84}, {"member": "a dangling bond on As, backed by one As, one Ga and one In, at H105, 1.3 Å into the In₀.₅Ga₀.₅As from interface 1, the upper As-terminated (001) face of In₀.₅Ga₀.₅As under Al₂O₃", "note": "In HSE06 and r²SCAN the program warned that an end may lie above its minimum, which would make the barrier from it too low. In HSE06 the path passes a well of at least 0.60 eV, so it is more than one step, and only one of its tops was climbed. In r²SCAN the path passes a well of at least 0.71 eV, so it is more than one step, and only one of its tops was climbed. In r²SCAN the path dips at least 0.06 eV under its end on that side of the top, so the barrier from that dip is higher.", "HSE06": 1.72, "HISS": 1.89, "r²SCAN": 1.59, "r²SCAN+rVV10": 1.6, "RPBE": 1.38}, {"member": "a dangling bond on As, backed by one As, one Ga and one In, at H108, 1.4 Å into the In₀.₅Ga₀.₅As from interface 2, the lower As-terminated (001) face of In₀.₅Ga₀.₅As under Al₂O₃", "note": "In HSE06 and r²SCAN the program warned that an end may lie above its minimum, which would make the barrier from it too low. In HSE06 and r²SCAN an atom over 5 Å away moves by over 0.4 Å between the ends, so the energies may include a change in the stack itself. In HSE06 the path from the end has to climb at least 0.91 eV out of a well past the top, which is more than its barrier. So no rate is given that way. In HSE06 the path passes a well of at least 0.91 eV, so it is more than one step, and only one of its tops was climbed. In HSE06 the path dips at least 0.15 eV under its start on that side of the top, so the barrier from that dip is higher. In r²SCAN the path passes a well of at least 0.29 eV, so it is more than one step, and only one of its tops was climbed. In r²SCAN the path dips at least 0.12 eV under its start on that side of the top, so the barrier from that dip is higher.", "HSE06": 1.86, "HISS": 2.1, "r²SCAN": 1.63, "r²SCAN+rVV10": 1.62, "RPBE": 1.39}], "agreement": {"margin": 0.05, "all methods": {"on_each_member's_sign": {"agree": 4, "disagree": 0}, "on_each_pair's_order": {"agree": 3, "disagree": 1, "too_close_to_tell": 2}}, "HISS against HSE06": {"on_each_member's_sign": {"agree": 4, "disagree": 0}, "on_each_pair's_order": {"agree": 5, "disagree": 0, "too_close_to_tell": 1}, "mean_difference": 0.153, "mean_absolute_difference_as_percent_of_the_mean_size": 9.4, "mean_absolute_difference_in_changes_between_members_as_percent_of_their_mean_size": 25.1}, "r²SCAN against HSE06": {"on_each_member's_sign": {"agree": 4, "disagree": 0}, "on_each_pair's_order": {"agree": 3, "disagree": 1, "too_close_to_tell": 2}, "mean_difference": -0.0975, "mean_absolute_difference_as_percent_of_the_mean_size": 7.2, "mean_absolute_difference_in_changes_between_members_as_percent_of_their_mean_size": 42.9}, "r²SCAN+rVV10 against HSE06": {"on_each_member's_sign": {"agree": 4, "disagree": 0}, "on_each_pair's_order": {"agree": 3, "disagree": 1, "too_close_to_tell": 2}, "mean_difference": -0.0975, "mean_absolute_difference_as_percent_of_the_mean_size": 7.2, "mean_absolute_difference_in_changes_between_members_as_percent_of_their_mean_size": 43.8}, "RPBE against HSE06": {"on_each_member's_sign": {"agree": 4, "disagree": 0}, "on_each_pair's_order": {"agree": 3, "disagree": 1, "too_close_to_tell": 2}, "mean_difference": -0.358, "mean_absolute_difference_as_percent_of_the_mean_size": 22.0, "mean_absolute_difference_in_changes_between_members_as_percent_of_their_mean_size": 30.0}}}, {"quantity": "the reverse barrier, in eV", "methods_and_checks": ["Plane-wave PAW DFT, with waves that fade out about a cutoff of 510 eV and end at 561, the one k-point (¼, ¼, ¼) and 0.01 eV of Gaussian smearing. A learned potential proposed each route, and r²SCAN and HSE06 each relaxed its ends and its elastic band, unless a member's note says otherwise. The other hybrids are single points on HSE06's path, and the other functionals on r²SCAN's. Each member has its own lowest route, so the partner atoms can differ, as well as what the series changes. A route has a start and an end. Each is this route's own local minimum, with the reactants or the products side by side, and their lowest form can lie well under it. Against 10 measured activation energies of H₂'s reaction with dangling bonds and of the H's loss, with zero-point terms, HSE06 was 0.35 eV off on average (16% of their size). That missed our marks, but beat predicting no change between like cases. The others' mean misses were: HISS 0.36 eV (17%), r²SCAN 0.39 eV (18%). At the Si and Ge of a channel, its barriers counted from H₂ in the gas were on average 0.33 eV too low (21%), and its energies to free an H atom 0.48 eV too high (18%). Some of the measured barriers count from H₂ dissolved in the oxide, which could move that first error by 0.1 eV (6%) either way. Those are all in Si, SiGe, SiC or SiO₂, and no other material's, passivant's or step's energy was checked. On Al₂O₃ on As-terminated In₀.₅Ga₀.₅As(001): Its faces' As was allowed to bond to the film's metal but not to O, which sets a large dipole. Seven As atoms there are threefold. In HSE06 the film's bands, and probably its defects' levels with them, lie 1.7 eV lower against the channel than on a cation-terminated (001) face, and the barrier for electrons is 1.1 eV in place of 2.8. Measured barriers are nearer the latter."], "members": [{"member": "a dangling bond on As, backed by one Al, one Ga and one In, at H106, 1.1 Å into the In₀.₅Ga₀.₅As from interface 1, the upper As-terminated (001) face of In₀.₅Ga₀.₅As under Al₂O₃", "note": "In HSE06 and r²SCAN the program warned that an end may lie above its minimum, which would make the barrier from it too low. In HSE06 and r²SCAN an atom over 5 Å away moves by over 0.4 Å between the ends, so the energies may include a change in the stack itself. In HSE06 the path passes a well of at least 0.36 eV, so it is more than one step, and only one of its tops was climbed. In HSE06 the path dips at least 0.36 eV under its end on that side of the top, so the barrier from that dip is higher. In r²SCAN the path passes a well of at least 1.49 eV, so it is more than one step, and only one of its tops was climbed. In r²SCAN the path dips at least 1.49 eV under its end on that side of the top, so the barrier from that dip is higher.", "HSE06": 0.53, "HISS": 0.54, "r²SCAN": 0.6, "r²SCAN+rVV10": 0.61, "RPBE": 0.49}, {"member": "a dangling bond on As, backed by one Al, one Ga and one In, at H107, 1.0 Å into the In₀.₅Ga₀.₅As from interface 2, the lower As-terminated (001) face of In₀.₅Ga₀.₅As under Al₂O₃", "note": "In HSE06 and r²SCAN the program warned that an end may lie above its minimum, which would make the barrier from it too low. In HSE06 the path from the end has to climb at least 0.83 eV out of a well past the top, which is more than its barrier. So no rate is given that way. In HSE06 the path passes a well of at least 0.83 eV, so it is more than one step, and only one of its tops was climbed. In HSE06 the path dips at least 0.83 eV under its start on that side of the top, so the barrier from that dip is higher. In r²SCAN the end lies under 0.03 eV below the top, and so is hardly a minimum. In r²SCAN the path from the end has to climb at least 0.90 eV out of a well past the top, which is more than its barrier. So no rate is given that way. In r²SCAN the path passes a well of at least 0.90 eV, so it is more than one step, and only one of its tops was climbed. In r²SCAN the path dips at least 0.90 eV under its start on that side of the top, so the barrier from that dip is higher.", "HSE06": 0.03, "HISS": 0.03, "r²SCAN": 0.02, "r²SCAN+rVV10": 0.02, "RPBE": 0.01}, {"member": "a dangling bond on As, backed by one As, one Ga and one In, at H105, 1.3 Å into the In₀.₅Ga₀.₅As from interface 1, the upper As-terminated (001) face of In₀.₅Ga₀.₅As under Al₂O₃", "note": "In HSE06 and r²SCAN the program warned that an end may lie above its minimum, which would make the barrier from it too low. In HSE06 the path passes a well of at least 0.60 eV, so it is more than one step, and only one of its tops was climbed. In r²SCAN the path passes a well of at least 0.71 eV, so it is more than one step, and only one of its tops was climbed. In r²SCAN the path dips at least 0.06 eV under its end on that side of the top, so the barrier from that dip is higher.", "HSE06": 1.16, "HISS": 1.19, "r²SCAN": 1.15, "r²SCAN+rVV10": 1.17, "RPBE": 1.25}, {"member": "a dangling bond on As, backed by one As, one Ga and one In, at H108, 1.4 Å into the In₀.₅Ga₀.₅As from interface 2, the lower As-terminated (001) face of In₀.₅Ga₀.₅As under Al₂O₃", "note": "In HSE06 and r²SCAN the program warned that an end may lie above its minimum, which would make the barrier from it too low. In HSE06 and r²SCAN an atom over 5 Å away moves by over 0.4 Å between the ends, so the energies may include a change in the stack itself. In HSE06 the path from the end has to climb at least 0.91 eV out of a well past the top, which is more than its barrier. So no rate is given that way. In HSE06 the path passes a well of at least 0.91 eV, so it is more than one step, and only one of its tops was climbed. In HSE06 the path dips at least 0.15 eV under its start on that side of the top, so the barrier from that dip is higher. In r²SCAN the path passes a well of at least 0.29 eV, so it is more than one step, and only one of its tops was climbed. In r²SCAN the path dips at least 0.12 eV under its start on that side of the top, so the barrier from that dip is higher.", "HSE06": 0.56, "HISS": 0.66, "r²SCAN": 0.45, "r²SCAN+rVV10": 0.46, "RPBE": 0.48}], "agreement": {"margin": 0.05, "all methods": {"on_each_member's_sign": {"agree": 3, "disagree": 0, "too_close_to_tell": 1}, "on_each_pair's_order": {"agree": 5, "disagree": 1}}, "HISS against HSE06": {"on_each_member's_sign": {"agree": 3, "disagree": 0, "too_close_to_tell": 1}, "on_each_pair's_order": {"agree": 5, "disagree": 0, "too_close_to_tell": 1}, "mean_difference": 0.035, "mean_absolute_difference_as_percent_of_the_mean_size": 6.1, "mean_absolute_difference_in_changes_between_members_as_percent_of_their_mean_size": 9.4}, "r²SCAN against HSE06": {"on_each_member's_sign": {"agree": 3, "disagree": 0, "too_close_to_tell": 1}, "on_each_pair's_order": {"agree": 5, "disagree": 0, "too_close_to_tell": 1}, "mean_difference": -0.015, "mean_absolute_difference_as_percent_of_the_mean_size": 8.8, "mean_absolute_difference_in_changes_between_members_as_percent_of_their_mean_size": 15.8}, "r²SCAN+rVV10 against HSE06": {"on_each_member's_sign": {"agree": 3, "disagree": 0, "too_close_to_tell": 1}, "on_each_pair's_order": {"agree": 5, "disagree": 0, "too_close_to_tell": 1}, "mean_difference": -0.005, "mean_absolute_difference_as_percent_of_the_mean_size": 8.8, "mean_absolute_difference_in_changes_between_members_as_percent_of_their_mean_size": 16.4}, "RPBE against HSE06": {"on_each_member's_sign": {"agree": 3, "disagree": 0, "too_close_to_tell": 1}, "on_each_pair's_order": {"agree": 5, "disagree": 0, "too_close_to_tell": 1}, "mean_difference": -0.0125, "mean_absolute_difference_as_percent_of_the_mean_size": 10.1, "mean_absolute_difference_in_changes_between_members_as_percent_of_their_mean_size": 15.5}}}, {"quantity": "the reaction energy, in eV", "methods_and_checks": ["Plane-wave PAW DFT, with waves that fade out about a cutoff of 510 eV and end at 561, the one k-point (¼, ¼, ¼) and 0.01 eV of Gaussian smearing. A learned potential proposed each route, and r²SCAN and HSE06 each relaxed its ends and its elastic band, unless a member's note says otherwise. The other hybrids are single points on HSE06's path, and the other functionals on r²SCAN's. Each member has its own lowest route, so the partner atoms can differ, as well as what the series changes. A route has a start and an end. Each is this route's own local minimum, with the reactants or the products side by side, and their lowest form can lie well under it. Against 10 measured activation energies of H₂'s reaction with dangling bonds and of the H's loss, with zero-point terms, HSE06 was 0.35 eV off on average (16% of their size). That missed our marks, but beat predicting no change between like cases. The others' mean misses were: HISS 0.36 eV (17%), r²SCAN 0.39 eV (18%). At the Si and Ge of a channel, its barriers counted from H₂ in the gas were on average 0.33 eV too low (21%), and its energies to free an H atom 0.48 eV too high (18%). Some of the measured barriers count from H₂ dissolved in the oxide, which could move that first error by 0.1 eV (6%) either way. Those are all in Si, SiGe, SiC or SiO₂, and no other material's, passivant's or step's energy was checked. On Al₂O₃ on As-terminated In₀.₅Ga₀.₅As(001): Its faces' As was allowed to bond to the film's metal but not to O, which sets a large dipole. Seven As atoms there are threefold. In HSE06 the film's bands, and probably its defects' levels with them, lie 1.7 eV lower against the channel than on a cation-terminated (001) face, and the barrier for electrons is 1.1 eV in place of 2.8. Measured barriers are nearer the latter."], "members": [{"member": "a dangling bond on As, backed by one Al, one Ga and one In, at H106, 1.1 Å into the In₀.₅Ga₀.₅As from interface 1, the upper As-terminated (001) face of In₀.₅Ga₀.₅As under Al₂O₃", "note": "In HSE06 and r²SCAN the program warned that an end may lie above its minimum, which would make the barrier from it too low. In HSE06 and r²SCAN an atom over 5 Å away moves by over 0.4 Å between the ends, so the energies may include a change in the stack itself. In HSE06 the path passes a well of at least 0.36 eV, so it is more than one step, and only one of its tops was climbed. In HSE06 the path dips at least 0.36 eV under its end on that side of the top, so the barrier from that dip is higher. In r²SCAN the path passes a well of at least 1.49 eV, so it is more than one step, and only one of its tops was climbed. In r²SCAN the path dips at least 1.49 eV under its end on that side of the top, so the barrier from that dip is higher.", "HSE06": 1.21, "HISS": 1.31, "r²SCAN": 1.18, "r²SCAN+rVV10": 1.17, "RPBE": 0.98}, {"member": "a dangling bond on As, backed by one Al, one Ga and one In, at H107, 1.0 Å into the In₀.₅Ga₀.₅As from interface 2, the lower As-terminated (001) face of In₀.₅Ga₀.₅As under Al₂O₃", "note": "In HSE06 and r²SCAN the program warned that an end may lie above its minimum, which would make the barrier from it too low. In HSE06 the path from the end has to climb at least 0.83 eV out of a well past the top, which is more than its barrier. So no rate is given that way. In HSE06 the path passes a well of at least 0.83 eV, so it is more than one step, and only one of its tops was climbed. In HSE06 the path dips at least 0.83 eV under its start on that side of the top, so the barrier from that dip is higher. In r²SCAN the end lies under 0.03 eV below the top, and so is hardly a minimum. In r²SCAN the path from the end has to climb at least 0.90 eV out of a well past the top, which is more than its barrier. So no rate is given that way. In r²SCAN the path passes a well of at least 0.90 eV, so it is more than one step, and only one of its tops was climbed. In r²SCAN the path dips at least 0.90 eV under its start on that side of the top, so the barrier from that dip is higher.", "HSE06": 1.16, "HISS": 1.25, "r²SCAN": 1.1, "r²SCAN+rVV10": 1.1, "RPBE": 0.83}, {"member": "a dangling bond on As, backed by one As, one Ga and one In, at H105, 1.3 Å into the In₀.₅Ga₀.₅As from interface 1, the upper As-terminated (001) face of In₀.₅Ga₀.₅As under Al₂O₃", "note": "In HSE06 and r²SCAN the program warned that an end may lie above its minimum, which would make the barrier from it too low. In HSE06 the path passes a well of at least 0.60 eV, so it is more than one step, and only one of its tops was climbed. In r²SCAN the path passes a well of at least 0.71 eV, so it is more than one step, and only one of its tops was climbed. In r²SCAN the path dips at least 0.06 eV under its end on that side of the top, so the barrier from that dip is higher.", "HSE06": 0.56, "HISS": 0.69, "r²SCAN": 0.44, "r²SCAN+rVV10": 0.43, "RPBE": 0.13}, {"member": "a dangling bond on As, backed by one As, one Ga and one In, at H108, 1.4 Å into the In₀.₅Ga₀.₅As from interface 2, the lower As-terminated (001) face of In₀.₅Ga₀.₅As under Al₂O₃", "note": "In HSE06 and r²SCAN the program warned that an end may lie above its minimum, which would make the barrier from it too low. In HSE06 and r²SCAN an atom over 5 Å away moves by over 0.4 Å between the ends, so the energies may include a change in the stack itself. In HSE06 the path from the end has to climb at least 0.91 eV out of a well past the top, which is more than its barrier. So no rate is given that way. In HSE06 the path passes a well of at least 0.91 eV, so it is more than one step, and only one of its tops was climbed. In HSE06 the path dips at least 0.15 eV under its start on that side of the top, so the barrier from that dip is higher. In r²SCAN the path passes a well of at least 0.29 eV, so it is more than one step, and only one of its tops was climbed. In r²SCAN the path dips at least 0.12 eV under its start on that side of the top, so the barrier from that dip is higher.", "HSE06": 1.3, "HISS": 1.44, "r²SCAN": 1.18, "r²SCAN+rVV10": 1.16, "RPBE": 0.91}], "agreement": {"margin": 0.05, "all methods": {"on_each_member's_sign": {"agree": 4, "disagree": 0}, "on_each_pair's_order": {"agree": 4, "disagree": 1, "too_close_to_tell": 1}}, "HISS against HSE06": {"on_each_member's_sign": {"agree": 4, "disagree": 0}, "on_each_pair's_order": {"agree": 5, "disagree": 0, "too_close_to_tell": 1}, "mean_difference": 0.115, "mean_absolute_difference_as_percent_of_the_mean_size": 10.9, "mean_absolute_difference_in_changes_between_members_as_percent_of_their_mean_size": 7.9}, "r²SCAN against HSE06": {"on_each_member's_sign": {"agree": 4, "disagree": 0}, "on_each_pair's_order": {"agree": 4, "disagree": 0, "too_close_to_tell": 2}, "mean_difference": -0.0825, "mean_absolute_difference_as_percent_of_the_mean_size": 7.8, "mean_absolute_difference_in_changes_between_members_as_percent_of_their_mean_size": 14.5}, "r²SCAN+rVV10 against HSE06": {"on_each_member's_sign": {"agree": 4, "disagree": 0}, "on_each_pair's_order": {"agree": 4, "disagree": 0, "too_close_to_tell": 2}, "mean_difference": -0.0925, "mean_absolute_difference_as_percent_of_the_mean_size": 8.7, "mean_absolute_difference_in_changes_between_members_as_percent_of_their_mean_size": 16.3}, "RPBE against HSE06": {"on_each_member's_sign": {"agree": 4, "disagree": 0}, "on_each_pair's_order": {"agree": 4, "disagree": 1, "too_close_to_tell": 1}, "mean_difference": -0.345, "mean_absolute_difference_as_percent_of_the_mean_size": 32.6, "mean_absolute_difference_in_changes_between_members_as_percent_of_their_mean_size": 29.1}}}, {"quantity": "the top's height over the separated reactants, with the site neutral, any molecule in the gas and any carrier at the band edge of In₀.₅Ga₀.₅As, in eV", "methods_and_checks": ["Plane-wave PAW DFT, with waves that fade out about a cutoff of 510 eV and end at 561, the one k-point (¼, ¼, ¼) and 0.01 eV of Gaussian smearing. A learned potential proposed each route, and r²SCAN and HSE06 each relaxed its ends and its elastic band, unless a member's note says otherwise. The other hybrids are single points on HSE06's path, and the other functionals on r²SCAN's. Each member has its own lowest route, so the partner atoms can differ, as well as what the series changes. A route has a start and an end. Each is this route's own local minimum, with the reactants or the products side by side, and their lowest form can lie well under it. Against 10 measured activation energies of H₂'s reaction with dangling bonds and of the H's loss, with zero-point terms, HSE06 was 0.35 eV off on average (16% of their size). That missed our marks, but beat predicting no change between like cases. The others' mean misses were: HISS 0.36 eV (17%), r²SCAN 0.39 eV (18%). At the Si and Ge of a channel, its barriers counted from H₂ in the gas were on average 0.33 eV too low (21%), and its energies to free an H atom 0.48 eV too high (18%). Some of the measured barriers count from H₂ dissolved in the oxide, which could move that first error by 0.1 eV (6%) either way. Those are all in Si, SiGe, SiC or SiO₂, and no other material's, passivant's or step's energy was checked. On Al₂O₃ on As-terminated In₀.₅Ga₀.₅As(001): Its faces' As was allowed to bond to the film's metal but not to O, which sets a large dipole. Seven As atoms there are threefold. In HSE06 the film's bands, and probably its defects' levels with them, lie 1.7 eV lower against the channel than on a cation-terminated (001) face, and the barrier for electrons is 1.1 eV in place of 2.8. Measured barriers are nearer the latter."], "members": [{"member": "a dangling bond on As, backed by one Al, one Ga and one In, at H106, 1.1 Å into the In₀.₅Ga₀.₅As from interface 1, the upper As-terminated (001) face of In₀.₅Ga₀.₅As under Al₂O₃", "note": "In HSE06 and r²SCAN the program warned that an end may lie above its minimum, which would make the barrier from it too low. In HSE06 and r²SCAN an atom over 5 Å away moves by over 0.4 Å between the ends, so the energies may include a change in the stack itself. In HSE06 the path passes a well of at least 0.36 eV, so it is more than one step, and only one of its tops was climbed. In HSE06 the path dips at least 0.36 eV under its end on that side of the top, so the barrier from that dip is higher. In r²SCAN the path passes a well of at least 1.49 eV, so it is more than one step, and only one of its tops was climbed. In r²SCAN the path dips at least 1.49 eV under its end on that side of the top, so the barrier from that dip is higher.", "HSE06": 2.02, "HISS": 2.02, "r²SCAN": 1.82, "r²SCAN+rVV10": 1.61, "RPBE": 2.4}, {"member": "a dangling bond on As, backed by one Al, one Ga and one In, at H107, 1.0 Å into the In₀.₅Ga₀.₅As from interface 2, the lower As-terminated (001) face of In₀.₅Ga₀.₅As under Al₂O₃", "note": "In HSE06 and r²SCAN the program warned that an end may lie above its minimum, which would make the barrier from it too low. In HSE06 the path from the end has to climb at least 0.83 eV out of a well past the top, which is more than its barrier. So no rate is given that way. In HSE06 the path passes a well of at least 0.83 eV, so it is more than one step, and only one of its tops was climbed. In HSE06 the path dips at least 0.83 eV under its start on that side of the top, so the barrier from that dip is higher. In r²SCAN the end lies under 0.03 eV below the top, and so is hardly a minimum. In r²SCAN the path from the end has to climb at least 0.90 eV out of a well past the top, which is more than its barrier. So no rate is given that way. In r²SCAN the path passes a well of at least 0.90 eV, so it is more than one step, and only one of its tops was climbed. In r²SCAN the path dips at least 0.90 eV under its start on that side of the top, so the barrier from that dip is higher.", "HSE06": 1.24, "HISS": 1.23, "r²SCAN": 0.94, "r²SCAN+rVV10": 0.72, "RPBE": 1.53}, {"member": "a dangling bond on As, backed by one As, one Ga and one In, at H105, 1.3 Å into the In₀.₅Ga₀.₅As from interface 1, the upper As-terminated (001) face of In₀.₅Ga₀.₅As under Al₂O₃", "note": "In HSE06 and r²SCAN the program warned that an end may lie above its minimum, which would make the barrier from it too low. In HSE06 the path passes a well of at least 0.60 eV, so it is more than one step, and only one of its tops was climbed. In r²SCAN the path passes a well of at least 0.71 eV, so it is more than one step, and only one of its tops was climbed. In r²SCAN the path dips at least 0.06 eV under its end on that side of the top, so the barrier from that dip is higher.", "HSE06": 1.54, "HISS": 1.58, "r²SCAN": 1.19, "r²SCAN+rVV10": 0.98, "RPBE": 1.79}, {"member": "a dangling bond on As, backed by one As, one Ga and one In, at H108, 1.4 Å into the In₀.₅Ga₀.₅As from interface 2, the lower As-terminated (001) face of In₀.₅Ga₀.₅As under Al₂O₃", "note": "In HSE06 and r²SCAN the program warned that an end may lie above its minimum, which would make the barrier from it too low. In HSE06 and r²SCAN an atom over 5 Å away moves by over 0.4 Å between the ends, so the energies may include a change in the stack itself. In HSE06 the path from the end has to climb at least 0.91 eV out of a well past the top, which is more than its barrier. So no rate is given that way. In HSE06 the path passes a well of at least 0.91 eV, so it is more than one step, and only one of its tops was climbed. In HSE06 the path dips at least 0.15 eV under its start on that side of the top, so the barrier from that dip is higher. In r²SCAN the path passes a well of at least 0.29 eV, so it is more than one step, and only one of its tops was climbed. In r²SCAN the path dips at least 0.12 eV under its start on that side of the top, so the barrier from that dip is higher.", "HSE06": 1.35, "HISS": 1.5, "r²SCAN": 0.89, "r²SCAN+rVV10": 0.67, "RPBE": 1.47}], "agreement": {"margin": 0.05, "all methods": {"on_each_member's_sign": {"agree": 4, "disagree": 0}, "on_each_pair's_order": {"agree": 5, "disagree": 1}}, "HISS against HSE06": {"on_each_member's_sign": {"agree": 4, "disagree": 0}, "on_each_pair's_order": {"agree": 6, "disagree": 0}, "mean_difference": 0.045, "mean_absolute_difference_as_percent_of_the_mean_size": 3.3, "mean_absolute_difference_in_changes_between_members_as_percent_of_their_mean_size": 20.6}, "r²SCAN against HSE06": {"on_each_member's_sign": {"agree": 4, "disagree": 0}, "on_each_pair's_order": {"agree": 5, "disagree": 0, "too_close_to_tell": 1}, "mean_difference": -0.328, "mean_absolute_difference_as_percent_of_the_mean_size": 21.3, "mean_absolute_difference_in_changes_between_members_as_percent_of_their_mean_size": 32.8}, "r²SCAN+rVV10 against HSE06": {"on_each_member's_sign": {"agree": 4, "disagree": 0}, "on_each_pair's_order": {"agree": 5, "disagree": 0, "too_close_to_tell": 1}, "mean_difference": -0.542, "mean_absolute_difference_as_percent_of_the_mean_size": 35.3, "mean_absolute_difference_in_changes_between_members_as_percent_of_their_mean_size": 33.6}, "RPBE against HSE06": {"on_each_member's_sign": {"agree": 4, "disagree": 0}, "on_each_pair's_order": {"agree": 5, "disagree": 1}, "mean_difference": 0.26, "mean_absolute_difference_as_percent_of_the_mean_size": 16.9, "mean_absolute_difference_in_changes_between_members_as_percent_of_their_mean_size": 32.4}}}]}